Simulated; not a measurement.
{"formula": "LaTaO4", "space_group": "P2_1/c", "property": "vacancy", "of": {"defect": "La vacancy", "charge": 0}, "method": {"name": "r²SCAN supercell, relaxed in a fixed cell", "program": "dft", "known_error": "In 25 pure metals the vacancy's energy was 0.3 eV from the measured one on average and up to 1.1 eV off, and five vacancies other than O's in compounds with a gap were 0.2 to 1.1 eV too low; no alloy or metallic compound was checked, and of magnetic compounds only two oxides, whose O vacancies were 0.3 and 0.9 eV too high."}, "notes": ["It is in a supercell of 96 atoms that repeats every 11.2 Å.", "In the compound the chemical potential of La is at most its element's, and wherever it is lower, the vacancy costs less by as much.", "Only the neutral defect was calculated, though in a crystal with a gap a charged one may cost less.", "The values leave out spin–orbit coupling.", "The remaining notes are on the crystal's structure and ground state.", "In a wide-gap oxide of Ti, V, Nb, Ta, Mo or W, the gap in r²SCAN is typically 0 to 15% below the measured edge of absorption, by our tests."], "caution": "Some of these results are doubtful; see the notes after them.", "values": {"formation_energy_with_its_atom_put_in_its_element_eV": 13.76, "the_same_with_no_atom_moved_eV": 16.04, "element_as": "double hcp La (space group P6_3/mmc)", "change_of_net_moment_muB": 1.0}, "structure": {"cell": {"a": 7.67, "b": 5.576, "c": 7.822, "beta": 101.4}, "sites": [["La", "4e", 0.1552, 0.2275, 0.4027], ["Ta", "4e", 0.3329, 0.7344, 0.197], ["O", "4e", 0.1183, 0.5171, 0.1686], ["O", "4e", 0.1649, -0.01, 0.1368], ["O", "4e", 0.332, 0.6662, 0.9479], ["O", "4e", 0.4474, 0.083, 0.7894]], "relaxed_in": "r²SCAN", "starting_structure": "a measured one from the Crystallography Open Database"}, "ground_state": {"method": "r²SCAN", "program": "dft", "energy_above_hull_meV_per_atom": 0, "magnetic_order": "none"}, "notes_on_the_results": {"notes": ["Relaxing moves the nearest atoms: 8 O by between 0.55 Å inwards and 0.20 Å outwards. That counts only the distance from the site, and the whole move is up to 1.23 Å. The distances that shorten by 0.4 Å or more, to under 3.6 Å, are 1 O–O from 2.89 to 1.32 Å, 1 La–O from 3.89 to 3.40 Å, 1 La–O from 4.52 to 3.52 Å, 1 O–Ta from 4.12 to 3.11 Å, 1 O–O from 3.69 to 2.90 Å, 1 O–O from 3.54 to 2.92 Å and 2 more, which may include new bonds.", "The crystal's gap in r²SCAN is 3.98 eV, and the vacancy leaves 1.0 electrons in it, about 0.6 eV above the valence band, and 1.0 empty states in it, about 1.7 eV above the valence band. Further filled levels lie up to about 0.2 eV above the valence band.", "Many real oxides, nitrides and halides trap a hole on one or two anions beside a cation's vacancy, and a functional without exact exchange tends to spread it. So such a vacancy's empty levels may lie much deeper in the gap, and nothing here shows that it is a shallow acceptor.", "One La lies 7.7 Å away, about as far as the supercell reaches, yet its bond to one O, which is 5.5 Å from the defect, goes from 2.82 to 2.67 Å. So the distortion may be that of the defect and its copies together, and a lone one's may differ. A learned potential (PET-OMat) gave DFT its first guess. It also pushed the atoms around this vacancy to look for other minima, and the lowest that it reached in that way led DFT to the form that counts. Such a search can miss a still lower one. Four further starting structures for DFT had a new bond between two of the vacancy's anions. Those gave no clearly lower form. Also relaxed: the same site from a starting structure with bonded anions, 0.51 eV higher (its largest move is O's 1.31 Å and its shortest new contact is O–O at 1.33 Å); the same site from a starting structure with bonded anions, 0.62 eV higher (its largest move is O's 1.27 Å and its shortest new contact is O–O at 1.34 Å); the same site from a starting structure with bonded anions, 0.65 eV higher (its largest move is O's 1.68 Å and its shortest new contact is O–O at 1.33 Å); the same site from its first guess, 1.09 eV higher."]}, "run_times": {"this_property": ["The learned potential PET-OMat, relaxations of a supercell with a vacancy (95 atoms, 1 defect position): 3.1 min on 16 vCPUs (AMD EPYC).", "r²SCAN relaxation in a fixed cell, 13 runs (4 k-points): from 46 s (96 atoms, 7 steps) to 3.1 min (95 atoms, spin-polarised, 15 steps) on 16 vCPUs, summing to 24 min.", "r²SCAN single point, 15 runs (95 atoms, spin-polarised): from 40 s to 3.1 min (both of those: 4 k-points) on 16 vCPUs, summing to 19 min.", "r²SCAN single point, 2 runs (24 atoms): 12 s (16 k-points) and 24 s (64 k-points) on 4 vCPUs (AMD EPYC).", "Together these used 12 vCPU-hours.", "Its runs, timed or not, include those on the perfect crystal, but not any shared ones behind its element's energy."]}}